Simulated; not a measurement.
{"property": "hyperfine couplings of a paramagnetic defect, as ESR and ENDOR would see them", "host": "α-Al₂O₃", "formula": "Al2O3", "defect": "Y on a site of Al next to Y on a site of Al", "symbol": "Y_Al–Y_Al", "charge": 1, "spin_S": "1/2", "method": "Every coupling is calculated by DFT, and not measured, in the plane-wave PAW program VASP 6.6.1 (a patched build), with the tensors as in Szász, Hornos, Marsman and Gali (Phys. Rev. B 88, 075202). Each is under its method's name: the screened hybrid HSE06; DD-PBE0, an unscreened hybrid with a share of 1/ε∞ = 0.322 of exact exchange (with ε∞ from r²SCAN in our DFT code); the meta-GGA r²SCAN; or the GGA PBEsol. With less exact exchange a trapped carrier tends to spread further. The cell has 190 sites, on r²SCAN's lattice from our DFT code, with the Γ point alone, a cutoff of 400 eV and the PAW files Al_GW, O and Y_sv. The starting structure and the spin came from an earlier search over sites, shapes and spins, in r²SCAN and HSE06 in our DFT code. HSE06 relaxed it at that spin, aiming at forces under 0.05 eV/Å. Each method was then made self-consistent at that one structure and spin, from HSE06's orbitals. The contact term includes VASP's perturbative term for the core's polarisation at O, which VASP finds with a GGA's potential in every method. It leaves out the frozen core's polarisation at Al and Y. The calculation is scalar-relativistic, with no spin–orbit coupling, and so has no g shift and no orbital term. It has no vibrations either. Nuclear spins, moments and abundances are from EasySpin's table, after Stone (IAEA INDC(NDS)-0658 and 0650).", "lab_check": "For nuclei other than transition-metal guests' own, the method passed its check against 73 measured couplings of 45 centres: HSE06's median error in a coupling's size was 7%, with 65 within 30%. DD-PBE0's was 7%, r²SCAN's 10% and PBEsol's 19%. HSE06's median error in 16 measured quadrupole couplings' sizes was 8%, and 58 of 71 centres had the point group of their source's model. Signs weren't checked, and many of the measured values were read from abstracts or from others' tables. Another 8 measured centres have no finished calculation.", "known_error": "In tests in HSE06 on a few centres, the largest coupling of the atom with the most spin changed by up to 7% in a cell twice as large (5 centres, in SiC, AlN, Si₃N₄ and HfO₂), by up to 3% with a higher cutoff and finer grids (9 centres), and by under 1% when relaxed further (10). In the first two of those tests, weaker couplings changed by up to 11% and 6%. All of those were at the Γ point. For five more centres in smaller cells of InGaZnO₄, In₂O₃ and ZnO, three of them at a mean-value point, the higher cutoff and finer grids changed none by over 4%. In narrower gaps the spin reaches further, and the errors are larger: for Se⁺ in Si, in PBEsol, 512 sites on a mesh changed the nearest Si's coupling by about 20%, and a weaker one by over a factor of two. Each PAW file was tested on a few small radicals or free ions, against all-electron X2C in PySCF in the same functional, with the coupling's operator by our own code. Each isotope below has VASP's error in a for the worst test with s-like spin, and for the worst with pure p or d spin, whose a comes from polarisation alone, where there was such a test. Those errors are percentages of the all-electron HSE06 value, and a positive one lies on the side away from zero. With p or d spin, much of r²SCAN's and PBEsol's difference from HSE06 in a is this error in the core's treatment, so b and the atoms' spins compare the functionals more fairly. The field gradients weren't tested in that way. Quadrupole couplings of B, Zn, Ga, Ge and In may be somewhat off. Searching 61 defects again, with three times the random moves, found a lower state at 7 of their 183 stable charges (4%).", "definitions": "Couplings are for H = S·A·I, with the state's whole spin S, and include the sign of the isotope's magnetic moment. The isotropic part a is the contact term. The axial part b is half of the dipolar principal value of largest size, so an axial tensor has a + 2b along its axis and a − b across it. At g = 2, 28.0 MHz splits a line by 1 mT. Vzz is the electric field gradient's principal value of largest size, and η is |Vxx − Vyy|/|Vzz|. In the methods other than HSE06, b and Vzz are from the principal values whose axes lie nearest to HSE06's. An atom's spin is the net spin, in electrons, of all the space that is nearer to it than to any other atom, so a vacancy's is shared among its neighbours. The parts by angular momentum are those within its PAW sphere, which misses much of a diffuse orbital and can take in some of a neighbour's. Places are in Å from the defect's middle. They and the axes are in the Cartesian frame of the primitive cell below. A small v is a vacancy.", "notes": ["The quadrupole coupling of Al may be somewhat too small, through its PAW file."], "structure_in_HSE06": {"in_words": "One Y lies 0.35 Å from a 6-fold site of Al, with 8 O at 2.07 to 3.00 Å. One Y lies 0.51 Å from a 6-fold site of Al, with 9 O at 2.03 to 2.88 Å. Those two atoms are 3.56 Å apart.", "atoms_as_element_x_y_z_spin": ["Y -1.15 0.69 -1.17 0.01", "Y 1.15 -0.69 1.17 -0.01", "O 2.25 -2.37 1.52 0.00", "O -0.88 -0.74 1.44 0.00", "O 2.07 1.12 1.56 0.00", "O -2.11 2.44 -0.63 0.00", "O -2.35 -0.92 -0.65 0.00", "O 0.91 0.60 -0.65 0.29", "O -0.43 -0.59 -2.90 0.00", "O -0.49 2.04 -2.88 0.00", "O -2.73 0.67 -2.86 0.01", "O 0.36 -1.92 -0.71 0.00", "O 2.71 -0.70 -0.80 0.60"]}, "spin_on_all_atoms_by_element": {"HSE06": {"Al": -0.01, "O": 1.01, "Y": 0.01}, "DD-PBE0": {"Al": -0.02, "O": 1.01, "Y": 0.0}, "r²SCAN": {"Al": -0.01, "O": 1.01, "Y": 0.01}, "PBEsol": {"Al": -0.01, "O": 1.0, "Y": 0.01}}, "isotopes": {"⁸⁹Y": {"I": "1/2", "γ/2π_MHz/T": -2.095, "natural_abundance_percent": 100.0, "tests_on_radicals": {"with pure d spin": "none", "with s-like spin": {"all_electron_a_in_HSE06_MHz": -782, "VASP's_error_percent": {"HSE06": 3, "r²SCAN": 4, "PBEsol": 3}}, "VASP's_error_in_b_in_HSE06_percent": 8}}, "¹⁷O": {"I": "5/2", "γ/2π_MHz/T": -5.774, "Q_barn": -0.0256, "natural_abundance_percent": 0.038, "tests_on_radicals": {"with s-like spin": {"all_electron_a_in_HSE06_MHz": -275, "VASP's_error_percent": {"HSE06": 3, "r²SCAN": 15, "PBEsol": 6}}, "with pure p spin": {"all_electron_a_in_HSE06_MHz": -58.8, "VASP's_error_percent": {"HSE06": 5, "r²SCAN": 69, "PBEsol": 19}}, "VASP's_error_in_b_in_HSE06_percent": 2}}, "²⁷Al": {"I": "5/2", "γ/2π_MHz/T": 11.103, "Q_barn": 0.1466, "natural_abundance_percent": 100.0, "tests_on_radicals": {"with s-like spin": {"all_electron_a_in_HSE06_MHz": 640, "VASP's_error_percent": {"HSE06": -1, "r²SCAN": -5, "PBEsol": 0}}, "with pure p spin": {"all_electron_a_in_HSE06_MHz": -118, "VASP's_error_percent": {"HSE06": 4, "r²SCAN": 11, "PBEsol": -4}}, "VASP's_error_in_b_in_HSE06_percent": 0}}}, "about_the_shells": "No symmetry was imposed on the runs. The approximate point group has those of the crystal's operations that keep the nearby atoms within 0.07 Å (0.2 Å in a flexible network, if its bonds match), and the main spins and their couplings within 15%, in HSE06 or on a mesh if one was run. Spins and tensors are averaged over it, since the supercell and its k-point often have less symmetry than the defect. Where they split like nuclei by more than that, the group found is too low. A shell is the nuclei of one element that lie about as far from the defect's middle and whose principal values match within about 5% of the largest, by symmetry or by chance. Its values are their mean, and its place, neighbours and axis are those of one of them. Only the defect's own atoms, those with the most spin and the most strongly coupled are given, and none that lies nearly as close to the defect's image in the next cell. The values are for one frozen structure, whose spin can be gathered on fewer atoms than ESR finds. A real centre that hops or tunnels between like distortions shows their average, and one on another of the host's sites may differ.", "approximate_point_group": "C1", "shells": [{"nucleus": "⁸⁹Y", "count": 1, "role": "the defect's own", "place_Å": "-1.15 0.69 -1.17", "from_the_nearest_atom_with_the_most_spin_Å": 4.12, "neighbours": "8 O at 2.07 to 3.00 Å", "spin_on_each_atom": {"HSE06": 0.01, "DD-PBE0": 0.009, "r²SCAN": 0.011, "PBEsol": 0.012}, "spin_in_its_sphere_in_HSE06": {"s": 0.001, "p": 0.018, "d": 0.01, "f": 0.004}, "isotropic_a_MHz": {"HSE06": -11.5, "DD-PBE0": -12.0, "r²SCAN": -9.47, "PBEsol": -4.85}, "axial_b_MHz": {"HSE06": -4.35, "DD-PBE0": -3.88, "r²SCAN": -5.2, "PBEsol": -5.65}, "principal_values_in_HSE06_MHz": [-20.2, -7.21, -7.12], "axis_of_b_in_HSE06": "0.95 0.13 0.27"}, {"nucleus": "⁸⁹Y", "count": 1, "role": "the defect's own", "place_Å": "1.15 -0.69 1.17", "from_the_nearest_atom_with_the_most_spin_Å": 2.51, "neighbours": "9 O at 2.03 to 2.88 Å", "spin_on_each_atom": {"HSE06": -0.005, "DD-PBE0": -0.005, "r²SCAN": -0.004, "PBEsol": -0.002}, "spin_in_its_sphere_in_HSE06": {"s": -0.002, "d": -0.008, "f": 0.001}, "isotropic_a_MHz": {"HSE06": 7.47, "DD-PBE0": 8.06, "r²SCAN": 5.48, "PBEsol": 4.46}, "axial_b_MHz": {"HSE06": -0.93, "DD-PBE0": -0.89, "r²SCAN": -1.2, "PBEsol": -1.4}, "principal_values_in_HSE06_MHz": [8.49, 8.3, 5.61], "axis_of_b_in_HSE06": "0.96 -0.16 -0.22"}, {"nucleus": "¹⁷O", "count": 1, "role": "the one with the most spin in HSE06", "place_Å": "2.71 -0.70 -0.80", "neighbours": "3 Al at 1.88 to 2.01 Å and 1 Y at 2.51 Å", "spin_on_each_atom": {"HSE06": 0.599, "DD-PBE0": 0.639, "r²SCAN": 0.515, "PBEsol": 0.437}, "spin_in_its_sphere_in_HSE06": {"s": 0.01, "p": 0.506}, "isotropic_a_MHz": {"HSE06": -48.2, "DD-PBE0": -54.3, "r²SCAN": -73.0, "PBEsol": -25.3}, "core's_part_of_a_in_HSE06_MHz": 81.5, "axial_b_MHz": {"HSE06": -96.5, "DD-PBE0": -103, "r²SCAN": -83.6, "PBEsol": -68.9}, "principal_values_in_HSE06_MHz": [-241, 48.3, 48.2], "axis_of_b_in_HSE06": "0.72 -0.52 -0.46", "quadrupole_coupling_eQVzz/h_MHz": {"HSE06": -9.95, "DD-PBE0": -10.8, "r²SCAN": -8.06, "PBEsol": -6.23}, "η_in_HSE06": 0.3}, {"nucleus": "¹⁷O", "count": 1, "place_Å": "0.91 0.60 -0.65", "from_the_nearest_atom_with_the_most_spin_Å": 2.23, "neighbours": "2 Al at 1.87 to 1.95 Å and 2 Y at 2.13 to 2.24 Å", "spin_on_each_atom": {"HSE06": 0.288, "DD-PBE0": 0.276, "r²SCAN": 0.281, "PBEsol": 0.262}, "spin_in_its_sphere_in_HSE06": {"s": 0.009, "p": 0.252}, "isotropic_a_MHz": {"HSE06": -59.6, "DD-PBE0": -64.1, "r²SCAN": -65.4, "PBEsol": -39.0}, "core's_part_of_a_in_HSE06_MHz": 40.5, "axial_b_MHz": {"HSE06": -48.5, "DD-PBE0": -47.0, "r²SCAN": -46.9, "PBEsol": -42.0}, "principal_values_in_HSE06_MHz": [-157, -11.3, -10.7], "axis_of_b_in_HSE06": "0.91 -0.41 0.00", "quadrupole_coupling_eQVzz/h_MHz": {"HSE06": -4.69, "DD-PBE0": -4.57, "r²SCAN": -4.24, "PBEsol": -3.62}, "η_in_HSE06": 0.78}, {"nucleus": "¹⁷O", "count": 1, "place_Å": "4.26 -0.55 -2.84", "from_the_nearest_atom_with_the_most_spin_Å": 2.57, "neighbours": "4 Al at 1.86 to 1.99 Å", "spin_on_each_atom": {"HSE06": 0.045, "DD-PBE0": 0.039, "r²SCAN": 0.061, "PBEsol": 0.068}, "spin_in_its_sphere_in_HSE06": {"s": 0.001, "p": 0.041}, "isotropic_a_MHz": {"HSE06": -6.24, "DD-PBE0": -6.69, "r²SCAN": -9.07, "PBEsol": -4.25}, "core's_part_of_a_in_HSE06_MHz": 6.72, "axial_b_MHz": {"HSE06": -8.31, "DD-PBE0": -7.38, "r²SCAN": -10.7, "PBEsol": -11.1}, "principal_values_in_HSE06_MHz": [-22.9, 2.09, 2.05], "axis_of_b_in_HSE06": "-0.64 -0.12 0.76", "quadrupole_coupling_eQVzz/h_MHz": {"HSE06": 1.81, "DD-PBE0": 1.9, "r²SCAN": 1.53, "PBEsol": 1.5}, "η_in_HSE06": 0.69}, {"nucleus": "²⁷Al", "count": 1, "place_Å": "1.21 -0.71 -2.06", "from_the_nearest_atom_with_the_most_spin_Å": 1.97, "neighbours": "6 O at 1.80 to 2.01 Å", "spin_on_each_atom": {"HSE06": -0.008, "DD-PBE0": -0.009, "r²SCAN": -0.007, "PBEsol": -0.005}, "spin_in_its_sphere_in_HSE06": {"s": -0.002, "p": -0.003, "d": -0.002}, "isotropic_a_MHz": {"HSE06": -16.1, "DD-PBE0": -17.2, "r²SCAN": -13.8, "PBEsol": -12.4}, "axial_b_MHz": {"HSE06": -0.52, "DD-PBE0": -0.5, "r²SCAN": -0.48, "PBEsol": -0.52}, "principal_values_in_HSE06_MHz": [-17.2, -16.1, -15.2], "quadrupole_coupling_eQVzz/h_MHz": {"HSE06": 4.11, "DD-PBE0": 4.14, "r²SCAN": 3.99, "PBEsol": 4.13}, "η_in_HSE06": 0.68}, {"nucleus": "²⁷Al", "count": 1, "place_Å": "3.58 0.79 -1.57", "from_the_nearest_atom_with_the_most_spin_Å": 1.88, "neighbours": "6 O at 1.85 to 1.97 Å", "spin_on_each_atom": {"HSE06": -0.006, "DD-PBE0": -0.006, "r²SCAN": -0.005, "PBEsol": -0.004}, "spin_in_its_sphere_in_HSE06": {"s": -0.002, "p": -0.003, "d": -0.001}, "isotropic_a_MHz": {"HSE06": -14.6, "DD-PBE0": -15.5, "r²SCAN": -13.4, "PBEsol": -11.0}, "axial_b_MHz": {"HSE06": 0.81, "DD-PBE0": 0.84, "r²SCAN": 0.63, "PBEsol": 0.56}, "principal_values_in_HSE06_MHz": [-15.8, -15.1, -13.0], "axis_of_b_in_HSE06": "0.60 0.69 -0.41", "quadrupole_coupling_eQVzz/h_MHz": {"HSE06": 1.63, "DD-PBE0": 1.64, "r²SCAN": 1.65, "PBEsol": 1.8}, "η_in_HSE06": 0.84}, {"nucleus": "²⁷Al", "count": 1, "place_Å": "3.62 -2.17 0.22", "from_the_nearest_atom_with_the_most_spin_Å": 2.01, "neighbours": "6 O at 1.82 to 2.01 Å", "spin_on_each_atom": {"HSE06": 0.002, "DD-PBE0": 0.002, "r²SCAN": 0.001, "PBEsol": 0.002}, "spin_in_its_sphere_in_HSE06": {"s": -0.001, "d": 0.002}, "isotropic_a_MHz": {"HSE06": -12.7, "DD-PBE0": -12.9, "r²SCAN": -11.9, "PBEsol": -8.24}, "axial_b_MHz": {"HSE06": 2.01, "DD-PBE0": 2.12, "r²SCAN": 1.6, "PBEsol": 1.44}, "principal_values_in_HSE06_MHz": [-14.8, -14.7, -8.73], "axis_of_b_in_HSE06": "-0.48 0.75 -0.45", "quadrupole_coupling_eQVzz/h_MHz": {"HSE06": 6.82, "DD-PBE0": 7.11, "r²SCAN": 6.0, "PBEsol": 5.58}, "η_in_HSE06": 0.66}], "agreement_between_methods": {"about": "Each is against HSE06. The overlap is 1 − Σ|s − s′|/Σ(|s| + |s′|) over all atoms, and is 1 where their spins are the same. The counts and the mean are over the shells above that have a principal value of 5 MHz or more in HSE06, and the mean is of the changes' sizes, in the principal value whose axis lies nearest to that of HSE06's largest.", "DD-PBE0": {"overlap_of_the_atoms'_spins": 0.96, "shells_with_the_same_sign_of_a": "8 of 8", "same_strongest_shell": true, "mean_change_in_the_largest_principal_value_percent": 5}, "r²SCAN": {"overlap_of_the_atoms'_spins": 0.91, "shells_with_the_same_sign_of_a": "8 of 8", "same_strongest_shell": true, "mean_change_in_the_largest_principal_value_percent": 11}, "PBEsol": {"overlap_of_the_atoms'_spins": 0.82, "shells_with_the_same_sign_of_a": "8 of 8", "same_strongest_shell": true, "mean_change_in_the_largest_principal_value_percent": 25}}, "host_crystal": {"space_group": "R-3c", "primitive_cell_Å": ["-4.7596 0.0000 0.0000", "2.3798 -4.1219 0.0000", "-2.3798 1.3740 4.3321"], "supercell_matrix": [[-2, -3, -1], [0, 2, -1], [3, 0, -1]], "nearest_image_Å": 12.7}, "run_times": ["a rough start in PBEsol or PBEsol+U, an HSE06 relaxation, and the couplings in HSE06 and then in the three other methods, in VASP (190 atoms): 4,741 s on 16 vCPUs (AMD EPYC)."]}